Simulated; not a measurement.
{"formula": "Mg4Pd2In3", "space_group": "C2/m", "property": "relaxed structure and formation energy", "method": {"name": "r²SCAN", "program": "dft", "known_error": "On alloys and other crystals with few anions or none in our tests, it missed measured formation enthalpies by 0.05 eV per atom and volumes by 1.5% on average. Its competing phases and elements may have used any of our builds. Put on one zero, their energies agreed within 0.13 meV per atom in nine of ten, but about one magnetic run in fifty ended in another state."}, "notes": ["A learned potential took the relaxation's first steps, and DFT finished it. No distortion of lower symmetry was looked for, except any that an order of spins or orbitals brings, so the crystal may be unstable against one.", "The hull is built from a list of measured and predicted phases of these elements, in the same method. Most of those were relaxed by a learned potential and then loosely by DFT, which in a few left the potential's cell as it was.", "In our tests the cohesive energies of 22 transition metals missed by 0.4 eV per atom on average, and a compound carries its elements' errors in proportion.", "The states at the Fermi level are averaged over about 0.1 eV.", "A label such as Mg1 counts that element's sites, in the structure's order.", "The formation energy is relative to hcp Mg, fcc Pd (ferromagnetic in r²SCAN, unlike the real metal; the moments lower that metal by about 10 meV per Pd atom) and tetragonal In.", "Our list of phases has no other structure of this formula, so none was compared."], "values": {"formation_energy_eV_per_atom": -0.421, "energy_above_hull_meV_per_atom": 5, "cohesive_energy_eV_per_atom": 2.89, "band_gap_eV": 0.0, "states_at_fermi_level_per_eV_per_atom": 0.25, "unenhanced_sommerfeld_coefficient_mJ_per_K2_per_mol_of_atoms": 0.59, "density_g_per_cm3": 6.01, "volume_Å3_per_atom": 20.1, "magnetic_order": "none", "dimensions_of_bonding": 3, "is_polar": false, "nearest_neighbours_Å": {"Mg–Pd": 2.7, "Pd–In": 2.8}, "neighbours": {"Mg1": "3 Pd (1 at 2.70 and 2 at 3.11 Å), 5 In at 2.95 to 3.04 Å and 5 Mg (2 at 3.21, 2 at 3.31 and 1 at 3.48 Å)", "Mg2": "3 Pd (1 at 2.72, 1 at 2.75 and 1 at 3.01 Å), 4 In (2 at 2.90 and 2 at 3.19 Å) and 4 Mg (1 at 3.11, 2 at 3.21 and 1 at 3.48 Å)", "Pd": "6 Mg at 2.70 to 3.11 Å and 4 In (2 at 2.80 and 2 at 2.82 Å)", "In1": "4 Pd at 2.80 Å, 6 Mg (2 at 3.00 and 4 at 3.19 Å) and 2 In at 3.11 Å", "In2": "2 Pd at 2.82 Å, 6 Mg at 2.90 to 3.04 Å and 1 In at 3.11 Å"}, "shortest_distances_of_other_pairs_Å": {"Pd–Pd": 3.21}, "lowest_mixture_of_other_formulas": [{"formula": "Mg5Pd2In4", "space_group": "Pbam", "share_of_atoms": 0.611, "formation_energy_eV_per_atom": -0.38, "structure_is_from": "Alexandria"}, {"formula": "Mg2PdIn", "space_group": "P4/mmm", "share_of_atoms": 0.296, "formation_energy_eV_per_atom": -0.461, "structure_is_from": "Alexandria"}, {"formula": "MgPd2In2", "space_group": "P-3m1", "share_of_atoms": 0.093, "formation_energy_eV_per_atom": -0.617, "structure_is_from": "Alexandria"}], "energy_above_that_mixture_meV_per_atom": 5}, "structure": {"cell": {"a": 13.978, "b": 4.596, "c": 5.718, "beta": 99.91}, "sites": [["Mg", "4i", 0.2151, 0, 0.1761], ["Mg", "4i", 0.4134, 0, 0.6379], ["Pd", "4i", 0.4011, 0, 0.1075], ["In", "2a", 0, 0, 0], ["In", "4i", 0.1506, 0, 0.657]], "relaxed_in": "r²SCAN", "before_relaxation": {"source": "a calculated one from the Alexandria database", "space_group": "C2/m", "cell": {"a": 14.073, "b": 4.607, "c": 5.8, "beta": 99.84}, "sites": [["Mg", "4i", 0.2137, 0, 0.1716], ["Mg", "4i", 0.4148, 0, 0.6395], ["Pd", "4i", 0.3994, 0, 0.105], ["In", "2a", 0, 0, 0], ["In", "4i", 0.1515, 0, 0.6525]]}}, "notes_on_the_results": {"notes": ["The relaxed crystal is itself among the listed phases, one from Alexandria.", "No moments survive from a start with parallel spins."]}, "run_times": {"relaxation_and_ground_state": ["The learned potential PET-MAD, first guess at the structure, which DFT may not use (9 atoms): 14 s on 4 vCPUs (AMD EPYC).", "r²SCAN single point, 2 runs (9 atoms): 10 s (192 k-points, light settings) and 14 s (50 k-points, spin-polarised) on 4 vCPUs (AMD EPYC).", "r²SCAN single point, 2 runs (9 atoms): 7 s (192 k-points, spin-polarised, light settings) and 13 s (576 k-points) on 16 vCPUs (AMD EPYC).", "r²SCAN relaxation (9 atoms, 200 k-points, 6 steps): 12 s on 16 vCPUs (AMD EPYC).", "r²SCAN single point with band energies (9 atoms, 270 k-points, bands at 341 k-points): 12 s on 16 vCPUs (AMD EPYC).", "Together these used 14 vCPU-minutes."]}}